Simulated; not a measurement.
{"formula": "Mn2RhPt", "space_group": "I4/mmm", "property": "magnetocrystalline anisotropy and orbital moments", "method": {"name": "r²SCAN with spin–orbit coupling, in the projected form, by second variation, summed by tetrahedra", "program": "dft", "known_error": "On 20 ferromagnetic metals in our tests, given their measured structures and orders, it had the measured easy direction for 16 and the anisotropy constant within a factor of two for 10, but another order can reverse its sign. r²SCAN has no unique form for spins that can tilt. On 60 random magnets with small cells, in the DFT code but with smearing, older PAW data and coarser k-meshes, the spin–orbit part in its multicollinear form, which we trust less, differed from the projected form's by a median of 21%, and had the other sign for 6. In the projected form, second variation came within 10% of self-consistent runs for 56 of the 58 of those that had both."}, "notes": ["In the calculated order, spins are opposed in all of the Mn–Mn pairs at 2.80 Å and in none at 3.63 Å. The real crystal's pattern can be another.", "With so heavy an element, second variation can be a third off a self-consistent result.", "The remaining notes are on the crystal's structure and ground state.", "r²SCAN can give a metal moments that are too large, or that the real one lacks, and can choose the wrong order.", "r²SCAN's large moments on Mn made several metals' volumes over 5% too large in our tests."], "caution": "The crystal's structure or ground state is in some doubt; see the notes after the results.", "structure": {"cell": {"a": 3.955, "c": 7.262}, "sites": [["Mn", "4d", 0, 0.5, 0.25], ["Rh", "2a", 0, 0, 0], ["Pt", "2b", 0, 0, 0.5]], "relaxed_in": "r²SCAN", "starting_structure": "a calculated one from the Open Quantum Materials Database"}, "values": {"anisotropy_constant_MJ_per_m3": -2.4, "anisotropy_energy_meV_per_magnetic_atom": -0.42, "easy_plane_at_right_angles_to": "c", "direction_is_clear_of_the_k_point_error": true, "orbital_moments_μB": {"spins along c": {"Mn": 0.017}, "spins along a": {"Mn": 0.02}}}, "ground_state": {"method": "r²SCAN", "program": "dft", "energy_above_hull_meV_per_atom": 2, "magnetic_order": "antiferromagnetic"}, "notes_on_the_results": {"notes": ["Spin–orbit coupling is added to the collinear state by second variation. In r²SCAN the spin moments within atomic spheres are Mn ±3.91 μB.", "The spins lie in the plane at right angles to c. Along c they cost 0.42 meV per magnetic atom more, so K = −2.40 MJ/m³, to within about 0.11 from the k-points and how they are summed.", "In meV per magnetic atom, the energy along a less that along c is made of −0.48 from spin–orbit coupling in second variation with smearing, −0.04 from removing the smearing and +0.10 from the dipolar fields between the atoms (without a sample's shape). Half the change in each element's spin–orbit energy is Mn −0.19, Rh +0.02, Pt −0.34. That splits what two elements cause together equally between them, and would add up to the first part if second order were exact.", "Orbital moments are means over a site's atoms, projected on orthogonalised (Löwdin) atomic orbitals, in second variation, and positive where parallel to the atom's spin.", "The dipolar part is summed over the spin density of the run without spin–orbit coupling. It leaves out each atom's field on itself, taking an atom to be all the points that lie nearest to it.", "In its projected form, r²SCAN sees the spin density only along the direction that is being tested, so a tilt of the spins away from that direction has no exchange field.", "The finest k-mesh has 11,664 points. The directions' energies are summed on it by tetrahedra, which have no smearing but converge more slowly with the k-mesh. The density, the spin and orbital moments and the elements' shares have a Gaussian smearing of 0.1 eV. The PAW data and the cutoff, of 627 eV, are the defaults of the DFT code.", "The anisotropy is for 0 K, and includes the dipolar energy. We haven't tested the orbital moments against measurements. The anisotropy belongs to the distorted crystal, and can be quite different in space group Fm-3m, with which the relaxation began.", "The remaining notes are on the crystal's structure and ground state.", "The crystal's relaxation began in space group Fm-3m with 4 atoms in the primitive cell, and didn't keep that symmetry.", "Against the structure on which the magnetic orders were first compared, the lowest one's relaxation strains the crystal by up to 16.9%."]}, "run_times": {"this_property": ["r²SCAN single point (8 atoms, 432 k-points, spin-polarised): 16 s on 4 vCPUs (Intel Xeon).", "NumPy and SciPy, dipolar sum over the spin density: 3 s on 4 vCPUs (Intel Xeon).", "r²SCAN single point with force-theorem magnetic anisotropy, continued from the converged state, 2 runs (8 atoms, 432 k-points, spin-polarised): 3.8 min (3,456-point k-mesh for the non-self-consistent bands) and 6.5 min (11,664-point k-mesh for the non-self-consistent bands) on 4 vCPUs (Intel Xeon).", "Together these used 42 vCPU-minutes."]}}